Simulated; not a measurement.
{"formula": "Sr2Pt4ZnGe3", "space_group": "P-4m2", "property": "plasma frequency and Fermi velocity", "method": {"name": "r²SCAN", "program": "The DFT code and BoltzTraP2 26.3.1", "known_error": "In our tests on 28 metals, its plasma frequencies missed the measured ones by 13% in the median and were mostly too high, most of all in the magnets Fe and FeSn, at 1.7 and 2.6 times the measured."}, "notes": ["BoltzTraP2 interpolated the bands from 660 irreducible k-points. The sums over the Fermi surface are at 300 K, without spin–orbit coupling. The plasma frequency is Drude's, unscreened. All electrons are taken to have one mean free path λ, which isn't calculated. Correlations that make electrons heavier are left out."], "values": {"plasma_frequency_eV": 4.47, "rms_fermi_velocity_1e5_m_per_s": 5.38, "resistivity_times_mean_free_path_1e-16_ohm_m2": 14.0, "lowest_plasma_frequency_eV": 3.57, "highest_plasma_frequency_eV": 4.85, "resistivity_times_mean_free_path_along_best_axis_1e-16_ohm_m2": 11.9, "resistivity_times_mean_free_path_along_worst_axis_1e-16_ohm_m2": 22.1}, "structure": {"cell": {"a": 4.405, "c": 10.107}, "sites": [["Sr", "2g", 0, 0.5, 0.2527], ["Pt", "1a", 0, 0, 0], ["Pt", "1b", 0.5, 0.5, 0], ["Pt", "2g", 0, 0.5, 0.6271], ["Zn", "1c", 0.5, 0.5, 0.5], ["Ge", "1d", 0, 0, 0.5], ["Ge", "2g", 0, 0.5, 0.8741]], "relaxed_in": "r²SCAN", "starting_structure": "a calculated one from the Alexandria database"}, "ground_state": {"method": "r²SCAN", "program": "dft", "energy_above_hull_meV_per_atom": 7, "magnetic_order": "none"}, "notes_on_the_results": {"notes": ["The plasma frequency is 4.85 eV in the ab plane and 3.57 along c, with a root mean square of 4.47. On their own k-mesh, these sums have 0.52 states per eV and atom at the Fermi level.", "The resistivity times λ is 11.9 × 10⁻¹⁶ Ω m² in the ab plane and 22.1 along c, with a harmonic mean of 14.0."]}, "run_times": {"this_property": ["r²SCAN single point with band energies (10 atoms, 256 k-points, bands at 50 k-points): 37 s on 4 vCPUs (AMD EPYC).", "r²SCAN single point with band energies, 6 runs (10 atoms, 256 k-points): from 14 s (bands at 115 k-points) to 44 s (bands at 320 k-points) on 16 vCPUs (AMD EPYC), summing to 3.2 min.", "BoltzTraP2, band interpolation and Boltzmann transport, 4 runs (10 atoms, 8 bands): from 4 s (115 irreducible k-points) to 7 s (660 irreducible k-points) on 4 vCPUs (Intel Xeon), summing to 23 s.", "Together these used 55 vCPU-minutes."]}}